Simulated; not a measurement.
{"title": "A matched pair for the selective deposition of Ru: Ru(tmm)(CO)₃, with no inhibitor, on CoSi₂(111) and on SiO₂", "precursor": "Ru(tmm)(CO)₃ [tricarbonyl(trimethylenemethane)ruthenium]", "co-reactant": "H₂ [hydrogen]", "series": ["Selective deposition: Ru(tmm)(CO)₃ [tricarbonyl(trimethylenemethane)ruthenium], with no inhibitor, on two surfaces. The first is each member in turn, and the second is amorphous SiO₂ with 4.1 OH per nm²", "Selective deposition: each precursor, with no inhibitor, on two surfaces. The first is bare CoSi₂(111), ending in a Si–Co–Si trilayer, and the second is amorphous SiO₂ with 4.1 OH per nm²"], "method": "Plane-wave PAW DFT, on periodic slabs. Learned potentials quenched any glass and proposed the poses and paths, and r²SCAN+rVV10 refined the lowest, so it gives the structures, bond lengths and charges. The other functionals' energies are single points on those structures, with hybrids only where the slab has a gap. A lower pose or path may exist, and only a few sorts of first reaction were searched.", "known_errors": "Such calculations failed our test of whether they predict a measured selectivity. A kinetic rule, which we fixed beforehand, turned their energies into a call of growth on one surface, on the other, or with no selectivity. It was right for 22 of 50 published cases (44%), where always saying “no selectivity” is right for 25. Of the 25 selective cases it got 6 and had 3 backwards, and it called 9 of the other 25 selective. Where all the functionals agreed it was right for 19 of 38. On 24 further cases it got 11, as does that same guess. This tests the slabs, the energies and that rule together, and says nothing of any one energy's accuracy. The simpler comparisons of rates that are given here weren't tested themselves, and neither they nor the methods' agreement should be read as a forecast of whether or where a film grows. Each surface is one small, ideal patch, which is taken to stay as it is. A rate is that of the most reactive site that was found, however scarce, so a face with few such sites can seem as reactive as one with many. Steps, grain boundaries, dirt, later reactions, the precursor's decomposition in the gas and the growth of nuclei are left out, so a ratio of first steps' rates isn't a film's selectivity. This method's transition states missed our check against measurements: r²SCAN+rVV10 put 18 of 19, mostly of small molecules on silicon and metals, lower against the gas than experiments do, and was off by 0.38 eV on average (76% of their mean size, or 3.7 decades in a rate at 250 °C), and rev-vdW-DF2 by 0.30 eV (59%). A second check judged r²SCAN+rVV10's mean errors by pass marks that we fixed beforehand. Its measurements are mostly of small molecules, and its desorptions mostly of weakly bound ones, near 200 K. The 55 free-energy barriers to desorption from metals were 22% off, mostly too high, which passes, but is no better than guessing one value for all (rev-vdW-DF2 was 30% off, mostly too low, and misses). Without Au and Ag r²SCAN+rVV10's error is 32%, which would miss. The 31 on bare oxides and graphite were 18% off, which passes (rev-vdW-DF2 was 29% off, and misses). The 20 prefactors of desorption were 1.5 decades off, mostly too high, which only just passes, but is no better than guessing one value for all. The 16 free-energy barriers to a first reaction on metals were 26% off, mostly too low, which misses (rev-vdW-DF2 was 26% off, mostly too low, and misses). The 14 free-energy barriers to a layer's decomposition on metals were 51% off, mostly too high, which misses, and is no better than guessing one value for all (rev-vdW-DF2 was 50% off, and misses). The worst was four times too high, in a perfect layer that left its fragments no free site, and 3 more layers gave no value. The 10 chances that a precursor reacts at a collision were 4.2 decades off, too high in 8, which misses, and is no better than guessing one value for all (rev-vdW-DF2 was 4.0 decades off, too high in 8, and misses). About half of those references are our estimates from the dose that saturates a face, whereas the calculation is for its best site. The 12 chances that H₂ or CH₄ reacts at a collision with a metal were 1.6 decades off, too high in 12, which passes (rev-vdW-DF2 was 1.0 decades off, too high in 10, and passes). The 43 full layers' densities were 27% off, which misses. On metals the outcome was right for 42 of 43 molecules that react on heating, and 18 of 27 that leave whole, which misses. Another 5 of its slowest cases hadn't ended. No rate was checked for a precursor of Mo, Ru or Hf, on a native oxide, or for any precursor on a layer. The SiO₂ slab isn't in its lowest form. The values here count from the slab as it was prepared, unless they say otherwise.", "definitions": "Energies are electronic ones, in eV, with no zero-point term. A binding energy, a top and a reaction energy count from the surface and the molecule apart, and are negative where they lie lower. A reaction's top is its highest saddle, or what stands in for one, and its products may lie higher still. Its barrier is that top above the whole molecule's bound state, as it's given. No barrier was searched between that state and the gas or a path's start, so the desorption barrier is taken as the binding's size. A reaction's values are those of the site where its path was followed, and its product may lie lower at another. A table of the fastest reaction's rates takes each method's own fastest at each temperature. A star marks what is bound to the surface, and ·H a molecule or ligand that has taken up a hydrogen.", "rates": {"about": "Rates are by transition-state theory, from each named method's energies on r²SCAN+rVV10's structures, with a value for each temperature. The spread is the range of the methods' logarithms. rev-vdW-DF2 and optB88-vdW are close kin, so their agreement shows little. Gases are ideal, with their translation, rigid rotation, symmetry number and spin. Calculated vibrations are r²SCAN+rVV10's harmonic ones, of the whole molecule and of the surface's light atoms that it engages. A small imaginary one counts as real, and any under 50 cm⁻¹ is raised to that. Estimated vibrations come from a rule of ours, which turns a gas's rigid motions into soft vibrations and is fitted to calculated ones, so their prefactors are only typical ones. On 919 calculated states, most of them outside that fit, it misses the free energy's thermal part by 12% on average (about 13-fold in a rate at 280 °C), and by far more with bulky ligands, so it's shifted to match a like calculated state where there is one. Where H₂ meets a precursor's fragment, the estimate for a top or an added product is instead the median of the like calculated ones, which misses those by 7% on average. Every site is taken to cover 0.2 nm², to match the calculated one, to ignore its neighbours and to trap each molecule that strikes it while it's empty. Desorption follows from that by detailed balance. “At once” marks a constant over kT/h, about 10¹³ s⁻¹, where this theory fails and no spread is given. A reaction's rate is how fast an unreacted site is converted for good, if that were its only reaction. A product can fall back until its by-product leaves, or until a further step uses it up, which is assumed to take a second. Only the time that a site spends unreacted is counted, so a rate can exceed that step's. An H atom that splits off an arriving molecule on a metal is assumed not to return. The rate includes the wait for a molecule, so it can't exceed the collisions, and methods that all reach that limit may still differ on the barrier. Tunnelling, other conformers and a weakly bound molecule's free gliding are left out, so the spread isn't the whole error. These are single steps on an ideal face, and not rates of growth.", "celsius": [150, 250, 350], "pressures_Pa": {"precursor": 10, "co-reactant": 100}}, "surfaces": {"CoSi₂(111)": {"is": "bare CoSi₂(111), ending in a Si–Co–Si trilayer", "work_function_eV": {"r²SCAN+rVV10": 5.33}}, "SiO₂": {"is": "amorphous SiO₂ with 4.1 OH per nm²", "note": "This is one patch of 1.5 nm² of one glass, whose sites differ from each other and from other patches'. It has strained small rings, and hollows about 5 Å deep.", "its_form_here": "These are the values of another form of the surface, 0.02 eV below the prepared one in r²SCAN+rVV10, to which it relaxed once a molecule was taken off.", "slab's_band_edges_from_the_vacuum_eV": {"r²SCAN+rVV10": {"highest_filled": -7.92, "lowest_empty": -1.73}, "HSE06-D3(BJ)": {"highest_filled": -8.86, "lowest_empty": -1.55}}}}, "precursor_on_the_clean_surfaces": {"CoSi₂(111)": {"cell": "1.10 nm², 81 atoms before the gas, 3×3 k-points and 540 eV", "doubts": ["Some of these results are doubtful; see the notes after them."], "whole_molecule": {"held_by": "1 bond between its Ru and the face's Si, 2 bonds between its C and the face's Si and 2 bonds between its C and the face's Co", "shortest_distances_Å": {"its Ru to the face's Si": 2.25, "its C to the face's Si": 1.94, "its C to the face's Co": 1.95}, "its_most_stretched_bond": "Ru–C, by 43%", "bader_charge_of_the_bound_molecule_e": -1.92, "binding_energy_eV": {"r²SCAN+rVV10": -3.16, "rev-vdW-DF2": -2.51, "optB88-vdW": -2.35, "spread": "0.81 eV (26%)"}, "vibrations": "calculated"}, "fastest_reaction_by_r²SCAN+rVV10_at_250_C": {"equation": "Ru(tmm)(CO)₃ → Ru(tmm)(CO)₂* + CO*, with further changes of bonds", "doubts": ["Its top is the highest structure on the lowest way through all that DFT's search calculated, and may be no true saddle.", "Some of these results are doubtful; see the notes after them."], "sort": "scission of its Ru–CO bond", "lengths_at_its_top_Å": {"Ru–C, parting": 2.31}, "bader_charge_of_the_gas's_atoms_at_its_end_e": -1.65, "barrier_eV": {"r²SCAN+rVV10": 0.08, "rev-vdW-DF2": 0.09, "optB88-vdW": 0.07, "spread": "0.02 eV"}, "reaction_energy_eV": {"r²SCAN+rVV10": -3.14, "rev-vdW-DF2": -2.47, "optB88-vdW": -2.37, "spread": "0.77 eV (25%)"}, "vibrations": "calculated", "log10_prefactor_per_second_at_250_C": 13.0, "notes_on_the_results": {"doubts": ["An approximate top stands in for its transition state, so its rate is rough. By r²SCAN+rVV10 at 250 °C its product mostly falls back, so its rate rests on the assumed further step, and would be higher if that is quicker, as when its parts move apart on the metal or one of them desorbs.", "Bonds other than its own changed too, and the energies include that."]}}, "notes_on_the_results": {"doubts": ["The face has rearranged under the bound molecule, in that 3 of its Si–Si bonds parted. The binding includes that, and no barrier to it was searched for.", "The bound molecule has a bond far longer than in the gas (Ru–C, by 43%), so it's only loosely called whole. Its binding, and the barriers that count from it, are those of a molecule that has already opened or partly come apart.", "The search for poses also met a reacted state (Ru(tmm)(CO)₃ → RuC₂O₂* + C₄H₆* + CO*) at about -4.0 eV in r²SCAN+rVV10, below the bound molecule and every product on the surface that is given. No path to it is given, so the molecule may be held more firmly than these values and rates suggest."]}}, "SiO₂": {"cell": "1.45 nm², 101 atoms before the gas, 1×1 k-points and 540 eV", "whole_molecule": {"held_by": "1 hydrogen bond between its O and the face's H", "shortest_distances_Å": {"its O to the face's H": 2.04}, "bader_charge_of_the_bound_molecule_e": 0.04, "binding_energy_eV": {"rev-vdW-DF2": -0.73, "optB88-vdW": -1.06, "HSE06-D3(BJ)": -0.93, "ωB97M-V": -0.89}, "vibrations": "calculated", "desorption": {"log10_prefactor_per_second_at_250_C": 17.6, "log10_rate_constant_per_second": {"r²SCAN+rVV10": [8.8, 10.5, 11.6], "rev-vdW-DF2": [10.3, 11.7, 12.7], "optB88-vdW": [6.3, 8.5, 9.9], "HSE06-D3(BJ)": [7.9, 9.8, 11.0], "ωB97M-V": [8.4, 10.2, 11.4], "spread": [4.0, 3.2, 2.8]}}}, "fastest_reaction_by_r²SCAN+rVV10_at_250_C": {"equation": "O–H* + Ru(tmm)(CO)₃ → O–Ru(CO)₃(tmm·H)*", "doubts": ["Some of these results are doubtful; see the notes after them."], "sort": "addition of the face's O–H to its tmm ligand and its Ru", "lengths_at_its_top_Å": {"O–H, parting": 1.51, "H–C, forming": 1.3, "Ru–O, forming": 3.41}, "bader_charge_of_the_gas's_atoms_at_its_end_e": 0.73, "barrier_eV": {"r²SCAN+rVV10": 1.03, "rev-vdW-DF2": 0.96, "optB88-vdW": 0.96, "HSE06-D3(BJ)": 1.05, "ωB97M-V": 1.02, "spread": "0.09 eV (9%)"}, "reaction_energy_eV": {"r²SCAN+rVV10": -1.23, "rev-vdW-DF2": -1.05, "optB88-vdW": -1.39, "HSE06-D3(BJ)": -1.19, "ωB97M-V": -1.33, "spread": "0.34 eV (28%)"}, "vibrations": "calculated", "log10_prefactor_per_second_at_250_C": 12.0, "notes_on_the_results": {"doubts": ["By r²SCAN+rVV10 at 250 °C its product mostly falls back, so its rate rests on the assumed further step, and would be higher if that is quicker.", "Its reaction energy is that of a lower form of the product, to which no way was calculated."]}}, "other_reactions": [{"equation": "Ru(tmm)(CO)₃ → Ru(tmm)(CO)₂* + CO", "doubts": ["Some of these results are doubtful; see the notes after them."], "r²SCAN+rVV10": {"reaction_energy_with_the_by_product_in_the_gas_eV": 0.93}, "notes_on_the_results": {"doubts": ["Its saddle is very loose, or another motion's."]}}]}}, "co_reactant_on_the_clean_surface": {"CoSi₂(111)": {"cell": "1.10 nm², 81 atoms before the gas, 3×3 k-points and 510 eV", "whole_molecule": {"held_by": "no bond or hydrogen bond, going by distances", "shortest_distances_Å": {"its H to the face's Si": 3.5}, "bader_charge_of_the_bound_molecule_e": -0.01, "binding_energy_eV": {"r²SCAN+rVV10": -0.04, "rev-vdW-DF2": -0.06, "optB88-vdW": -0.08, "spread": "0.04 eV"}, "vibrations": "calculated", "desorption": {"log10_prefactor_per_second_at_250_C": 11.0, "log10_rate_constant_per_second": {"r²SCAN+rVV10": [11.5, 11.4, 11.3], "rev-vdW-DF2": [11.3, 11.2, 11.2], "optB88-vdW": [11.0, 11.0, 11.0], "spread": [0.5, 0.4, 0.3]}}}, "fastest_reaction_by_r²SCAN+rVV10_at_250_C": {"equation": "H₂ → H* + H* (one of its paths)", "doubts": ["Some of these results are doubtful; see the notes after them."], "sort": "a reaction in which its H–H bond parts", "lengths_at_its_top_Å": {"H–H, parting": 0.76, "H–Si, forming": 2.72}, "bader_charge_of_the_gas's_atoms_at_its_end_e": -0.92, "barrier_eV": {"r²SCAN+rVV10": 0.35, "rev-vdW-DF2": 0.48, "optB88-vdW": 0.52, "spread": "0.17 eV (49%)"}, "top_eV": {"r²SCAN+rVV10": 0.3, "rev-vdW-DF2": 0.42, "optB88-vdW": 0.44, "spread": "0.14 eV (47%)"}, "reaction_energy_eV": {"r²SCAN+rVV10": -0.82, "rev-vdW-DF2": -0.55, "optB88-vdW": -0.47, "spread": "0.35 eV (43%)"}, "vibrations": "calculated", "log10_prefactor_per_second_at_250_C": 11.0, "notes_on_the_results": {"doubts": ["By r²SCAN+rVV10 at 250 °C its H could return within a second, so its rate holds only if that H is carried off."]}}, "log10_rate_of_the_fastest_reaction_per_site_per_second": {"r²SCAN+rVV10": [1.8, 2.6, 3.2], "rev-vdW-DF2": [0.5, 1.6, 2.3], "optB88-vdW": [0.2, 1.3, 2.1], "spread": [1.6, 1.3, 1.1]}, "other_reactions": [{"equation": "H₂ → H* + H* (one of its paths)", "r²SCAN+rVV10": {"reaction_energy_eV": -0.82}}]}}, "comparison": {"about": "These are calculated steps on ideal slabs, and no forecast of whether or where a film grows, even where the methods agree. A rule that we built on such steps called 22 of 50 published cases of selective deposition rightly (44%), where always saying “no selectivity” gets 25. What follows comes from the same states as the rates above. The precursor's uptake is how often an empty site gains it for at least a second. Where the bound molecule stays that long, every collision is assumed to count, less any that a calculated saddle before that state turns back. Otherwise it's the collisions times the chance of its likeliest reaction that leaves its central atom there. It has a range where a product can fall back or carry that atom off, or where the whole molecule, if it ignored its neighbours, would fill most sites but leaves within a second, as the further step that uses that state up takes a second or no time. Where r²SCAN+rVV10 has a by-product leave within that second, its calculated exit is the further step, and gives no range.", "log10_of_the_precursor's_uptake_on_CoSi₂(111)_over_that_on_SiO₂": {"r²SCAN+rVV10": [7.6, 8.0, "7.0 to 9.6"], "rev-vdW-DF2": [8.5, "7.9 to 9.6", "7.0 to 10.5"], "optB88-vdW": [4.5, "4.7 to 6.4", "3.7 to 8.3"], "spread": [4.0, 3.3, 3.3]}, "at_250_C": "By r²SCAN+rVV10, on CoSi₂(111) the precursor binds by 3.2 eV and stays, and is assumed to be taken up at every collision, which is an upper limit, as any barrier on its way in is left out. On CoSi₂(111) its bound state already has a bond far longer than in the gas, and so is partly reacted. On CoSi₂(111) the face has to rearrange to reach its bound state. On SiO₂ the precursor is taken up by reacting (O–H* + Ru(tmm)(CO)₃ → O–Ru(CO)₃(tmm·H)*), at about 10^-4 s⁻¹. Its calculated uptake is at least tenfold faster on CoSi₂(111) by all 3 methods."}, "run_times": {"about": "Measured hours of all the calculations that this pair draws on, most of which other records share. A card is a GPU.", "programs": ["dft", "dft", "PET-MAD-S 1.6.0", "dft-python", "simple-dftd3 1.7"], "r²SCAN+rVV10": {"core_hours": 688.16, "card_hours": 0.11}, "rev-vdW-DF2": {"core_hours": 29.74}, "optB88-vdW": {"core_hours": 26.88}, "HSE06-D3(BJ)": {"core_hours": 5.19, "card_hours": 0.09}, "ωB97M-V": {"core_hours": 29.33, "card_hours": 0.23}, "searches, and other runs": {"core_hours": 258.97, "card_hours": 0.19}}}